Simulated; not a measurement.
{"formula": "Ca2LaNbO6", "space_group": "R3", "property": "point defect", "of": {"defect": "Mg on La's site"}, "method": {"name": "HSE06 supercell at one k-point, with the atoms held where r²SCAN left them after a search in PBEsol, and corrected for its size", "program": "VASP 6.6.1, with our DFT code for the band gap and the permittivities, and pydefect 0.10.1 for the correction", "known_error": "Only two deep acceptors' levels were checked, which were 0.06 and 0.13 eV deeper than measured; it binds localised holes less deeply than our study in r²SCAN, by up to 2 eV in the widest gaps."}, "notes": ["This Mg has no valence electron left to give once the defect's charge is −1, so at +1 the further holes are on the host's atoms. Only the nearest neighbours are listed, so longer bonds may be left out.", "In such a compound of Nb, HSE06's gap may be too wide as well as too narrow, and the levels' depths err with it.", "The remaining notes are on the crystal's structure and ground state.", "The crystal lies 60 meV per atom above another structure of this formula, one built by analogy with a form of Ca₂NdNbO₆, in space group Pc.", "In a wide-gap oxide of Ti, V, Nb, Ta, Mo or W, the gap in r²SCAN is typically 0 to 15% below the measured edge of absorption, by our tests."], "caution": "Some of these results are doubtful; see the notes after them.", "structure": {"cell": {"a": 5.771, "c": 14.967}, "sites": [["Ca", "3a", 0, 0, 0], ["Ca", "3a", 0, 0, 0.4956], ["La", "3a", 0, 0, 0.2241], ["Nb", "3a", 0, 0, 0.71], ["O", "9b", 0.0163, 0.3926, 0.4383], ["O", "9b", 0.066, 0.6712, 0.2839]], "relaxed_in": "r²SCAN", "starting_structure": "a calculated one from the Alexandria database"}, "values": {"host_band_gap_eV": 5.32, "stable_charges": null, "transition_levels": [{"charges": "+2/+1", "above_valence_band_eV": null, "below_conduction_band_eV": null}, {"charges": "+1/-1", "above_valence_band_eV": 1.06, "below_conduction_band_eV": 4.26}]}, "ground_state": {"method": "r²SCAN", "program": "our DFT code", "energy_above_hull_meV_per_atom": 60, "magnetic_order": "none"}, "notes_on_the_results": {"notes": ["Charges from +3 to −1 were calculated, in a supercell of 60 atoms whose images lie 10.1 Å apart. There, at one mean-value k-point, away from Γ, VASP relaxed 14 defect structures with PBEsol, and then, with r²SCAN, the best at each charge that the defect held. A relaxation stops, often at its first step in the second functional, once it is predicted to gain under 4 meV more in the first or 8 meV in the second, and that gain is counted. One that runs out of steps may have up to 50 meV left. The size correction (after Kumagai and Oba) uses a static permittivity of 21.", "VASP then ran HSE06 on five of the defect's structures and on the perfect cell, with the atoms held. Those are the states that were stable in r²SCAN or might become so, and the hybrid hasn't tested any other charge. The valence-band top is the perfect cell's highest level, moved by r²SCAN's step from its k-point to the true top, and the gap of 5.3 eV is HSE06's by our DFT code.", "The study in r²SCAN has these doubts. At a charge of +2, but for the move of the valence-band top to HSE06's, holes are bound hardly more deeply than in the perfect crystal, if at all, and may lie on the host. So that charge isn't counted. By this method a hole also traps itself in the perfect crystal, by 0.74 eV, so no more than the rest of its depth binds it to the defect. Whether a charge more positive than 0 is stable isn't known, since that turns on an energy that this method can't give. The hybrid ran only on its structures, so a level beside a charge of +2 isn't settled here either.", "As the Fermi level rises through the gap, the defect's charge seems to go from +2 to +1, then −1. (+2/+1) isn't settled, and came out 0.67 eV above the valence-band top and 4.65 eV below the conduction-band bottom. (+1/−1) lies 1.06 eV above the valence-band top and 4.26 eV below the conduction-band bottom. It takes more than one electron at once (negative U), and there the charge 0 lies 0.18 eV higher.", "Counting from the valence-band top, the study from r²SCAN's energies, in the same gap, has (+2/0) unsettled at 0.79 eV; (0/−1) at 1.22 eV. That study's energy at a charge of 0 isn't plain r²SCAN's, whose self-interaction tends to spread a carrier. The trapped hole's energy is taken from its orbital, as calculated in the same structure without that carrier. Not all of that study's levels are settled.", "At a charge of −1, it has 6 O at 2.00 to 2.68 Å, where La had 6 O at 2.30 to 2.58 Å. At a charge of +1, it has 6 O at 2.01 to 2.65 Å, where La had 6 O at 2.30 to 2.58 Å, and 2 O atoms have moved 0.7 to 0.8 Å off their sites, and two O have formed a bond of 1.51 Å. At a charge of +2, with one unpaired electron and 88% of the atoms' spin on two O, it has 6 O at 2.01 to 2.51 Å, where La had 6 O at 2.30 to 2.58 Å, and 2 O atoms have moved 0.7 to 0.8 Å off their sites, and two O have formed a bond of 1.51 Å.", "With self-interaction taken out, the study in r²SCAN traps a hole 1.22 eV from the valence-band top, at a charge of 0. Methods can differ by half an eV or more on such a carrier, even on one structure."]}, "run_times": {"this_property": ["Our DFT code, r²SCAN single point (10 atoms, 4×4×4 k-mesh): 8 s on 4 vCPUs (AMD EPYC).", "Our DFT code, HSE06 single point with band energies (10 atoms, 50 k-points, bands at 6 k-points): 46 s on 16 vCPUs (AMD EPYC).", "Our DFT code, r²SCAN single point with band energies (10 atoms, 5×5×5 k-mesh, bands at 4 k-points): 9 s on 4 vCPUs (AMD EPYC).", "Our DFT code, r²SCAN DFPT Γ-point phonons, permittivity and Born charges with their ground state (10 atoms, 4×4×4 k-mesh, further k-points of its own for the field's response): 19 s on 16 vCPUs (AMD EPYC).", "pydefect, finite-size charge corrections, 21 runs: 2 to 4 s each on 4 vCPUs, summing to 44 s.", "Its runs, timed or not, include those on the perfect crystal, and the semilocal search for the defect's structures."]}}